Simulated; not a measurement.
{"property": "binding energies and charge levels of a defect pair", "host": "crystalline InGaZnO₄, with Ga and Zn ordered in rows", "formula": "InGaZnO4", "space_group": "P2/m", "defect": "Al on a site of Zn next to Sn on a site of In", "symbol": "Al_Zn–Sn_In", "method": "The defects' values and the gaps are calculated by DFT, and not measured. The main ones are the hybrid HSE06's, with PBE0's and r²SCAN's beside them where those were obtained. The program is the DFT code, a plane-wave PAW code, at 420 eV, with one mean-value k-point in each supercell. In every functional the cell is held at r²SCAN's lattice, and the host's sites and the distances between them are r²SCAN's. At each charge r²SCAN relaxed many starts in the small cell (sites, bonds made or broken, spins and random moves), and the best of those in the main cell. HSE06 then relaxed the best few at the charges that might be stable, with further starts where a carrier might settle on one atom. PBE0, whose gap is wider, relaxed HSE06's lowest states again. Charged cells have Kumagai and Oba's correction (Phys. Rev. B 89, 195205), by our own code, with the static permittivity. Band edges are the perfect crystal's in the same functional, a hybrid's from a coarse mesh plus r²SCAN's change to a fine one, and they aren't shifted to the measured gap. As a check of the size, r²SCAN's lowest structures were relaxed again in the large cell. There is no spin–orbit coupling, dispersion term or vibrational energy. Each run's spin is collinear and fixed. Open shells with no net spin were tried only on dangling bonds in a covalent crystal, or where some moments had turned over by themselves. Holes on separate anions were mostly tried only with parallel spins, so their net spin is undecided.", "known_error": "Against 60 measured levels of pairs, most of them in Si and none a deep one in an oxide, this method's HSE06 missed by 0.09 eV on average and by at most 0.42, so close levels or spins may be in the wrong order, and 14 of the 60 came out metastable or at or beyond a band's edge. Against 18 measured binding energies HSE06 missed by 0.21 eV on average and by at most 0.74, nearly always binding too strongly. Other functionals' values weren't checked against measurements. Levels in wide-gap oxides and nitrides are probably less sure, since they move with the share of exact exchange. The large cell moved about 95% of r²SCAN's levels and bindings by 0.09 eV or less, though it tends to move a layered host's further. Searching 61 defects again, with three times the random moves, found a lower state in HSE06 for 5 of them, by 0.2 to 0.5 eV, and at 7 of 183 stable charges.", "definitions": "The two parts are nearest neighbours of their kinds of site, and an interstitial lies beside its partner or on an atom beside it. A binding energy is the separate parts' energy less the pair's, so it's positive where they attract. At a fixed charge the parts share it in the cheapest way that their counted states allow, which may leave a hole (h⁺) or an electron (e⁻) to the crystal. At a given Fermi level each has its own stable charge, and electrons come and go at that level. A neutral defect is the lowest of its neutral state and its charged ones with their carriers given to the crystal, at the band's edge or self-trapped. Each charge has the lowest sites, shape and spin that were found for it, so a level may join states on unlike sites. Levels are thermodynamic. Stable charges, structures and unlabelled values are HSE06's. A level at or just beyond an edge is of a localised state, and may lie inside the real gap, above all where HSE06's is too narrow. Another functional's values are for the same charges, from its own valence band, and may lie outside its own gap. They're left out where no such state was obtained in it, or its lowest isn't counted. A state isn't counted if a carrier has over 30% of its weight spread on the far half of the atoms, so shallow, hydrogen-like levels are missing, and such a donor or acceptor shows as charged across the gap. Nor is one in which the host breaks down at an extreme charge, by joining its anions with more holes than the parts bring or by further atoms leaving their sites, though most that have a milder charge's shape do count, as do most pairs with v_O at +2. Such states weren't searched in full. A state's energy is its cell's less the perfect cell's, with its electrons exchanged at the valence band's top and no reservoir for its atoms. Its nearest atoms are in Å from its middle. An atom's moment is the spin in its share of the cell, which can be a neighbour's dangling bond's. A small v is a vacancy.", "notes_with_values_in_HSE06_unless_they_name_another_method": [], "band_gap_eV": {"HSE06": 2.98, "PBE0": 3.68, "r2SCAN": 1.78}, "binding_energies": {"at_fixed_charge": [{"reaction": "Al_Zn(+1) + Sn_In(+1) → Al_Zn–Sn_In(+2)", "binding_eV": {"HSE06": -0.32, "PBE0": -0.33, "r2SCAN": -0.32, "r2SCAN_in_the_large_cell": -0.29}}], "by_fermi_level_in_HSE06": [{"fermi_level": "the valence band's top", "reaction": "Al_Zn(+1) + Sn_In(+1) → Al_Zn–Sn_In(+2)", "binding_eV": {"HSE06": -0.32}}, {"fermi_level": "mid-gap", "reaction": "Al_Zn(+1) + Sn_In(+1) → Al_Zn–Sn_In(+2)", "binding_eV": {"HSE06": -0.32}}, {"fermi_level": "the conduction band's bottom", "reaction": "Al_Zn(+1) + Sn_In(+1) → Al_Zn–Sn_In(+2)", "binding_eV": {"HSE06": -0.32}}], "between_neutral_defects_in_HSE06": {"binding_eV": {"HSE06": -0.32}, "with_their_carriers_in_the_crystal": ["Al_Zn–Sn_In(+2)", "Al_Zn(+1)", "Sn_In(+1)"]}}, "stable_charges_in_HSE06": [2], "charge_transition_levels": [], "parts_alone": {"Al_Zn": {"stable_charges_in_HSE06": [1], "charge_transition_levels": []}, "Sn_In": {"stable_charges_in_HSE06": [1], "charge_transition_levels": []}}, "states": [{"method": "HSE06", "charge": 2, "stable_for_fermi_levels_eV": [0.0, 2.98], "net_spin_μB": 0, "structure": "One Al lies on a 5-fold site of Zn, with 5 O at 1.78 to 2.20 Å. One Sn lies on a 6-fold site of In, with 6 O at 2.06 to 2.12 Å. Those two atoms are 3.52 Å apart.", "energy_eV": {"HSE06": 2346.088}, "of_which_Kumagai_Oba_correction_eV": 0.517, "nearest_atoms": ["Al 0.01 -0.95 1.48", "Sn -0.01 0.95 -1.48", "O 1.56 -1.81 1.66", "O 0.05 0.82 1.74", "O -1.56 -1.87 1.67", "O -0.04 -0.87 -0.39", "O 1.56 0.03 -2.47", "O -1.60 1.84 -0.52", "O 0.02 2.76 -2.50", "O -1.55 0.02 -2.58", "O 1.57 1.85 -0.41", "O 0.08 -0.93 3.68"]}], "search": {"charges_tried": [0, 1, 2], "r2SCAN_relaxations_in_the_small_cell": 134, "r2SCAN_relaxations_in_the_main_cell": 4, "HSE06_relaxations": 2}, "host_crystal": {"lattice": "relaxed in r²SCAN", "primitive_cell_Å": ["6.6339 0.0247 0.0277", "-1.6478 2.8541 0.0000", "1.6985 0.9806 8.6079"], "atoms_Å": ["Ga 1.6543 2.8578 0.0470", "In 1.6927 2.8800 5.5759", "Ga 0.0327 1.9216 2.4968", "O 1.6350 2.8467 2.2002", "O 0.0520 1.9327 0.3436", "O 6.6606 1.9428 4.4664", "O 5.0066 0.9878 6.7130", "Zn 1.6929 0.9774 8.5639", "In 5.0097 2.8923 5.5897", "Zn 3.3403 1.9285 2.5878", "O 5.0529 2.9173 2.3209", "O 3.2680 1.8868 0.2505", "O 3.3670 1.9440 4.5695", "O 1.6662 0.9620 6.5822"], "static_permittivity_in_r2SCAN_xx_yy_zz": [9.2, 9.1, 17.2], "supercells": {"small": {"atoms": 84, "nearest_image_Å": 9.9}, "main": {"atoms": 168, "nearest_image_Å": 13.2, "matrix": [[-2, -3, 1], [0, 3, -1], [-1, -3, -1]], "k_point": [0.147, 0.187, -0.292]}, "large": {"atoms": 336, "nearest_image_Å": 17.3}}}, "run_times": ["search of many r²SCAN relaxations, four at a time, in the small cell, 7 runs (84 atoms): 496 to 1,885 s each on 16 vCPUs (AMD EPYC).", "r²SCAN relaxation, in the main cell, 5 runs: 80 to 159 s each on 8 vCPUs (AMD EPYC).", "HSE06 band edges, in the primitive cell (14 atoms): 20 s on 32 vCPUs (AMD EPYC).", "r²SCAN band edges, in the primitive cell, 2 runs (14 atoms): 8 to 75 s each on 32 vCPUs (AMD EPYC).", "HSE06 relaxation, in the main cell, 3 runs: 7 s each on one H100.", "r²SCAN relaxation, in the large cell: 64 s on 32 vCPUs (AMD EPYC).", "r²SCAN relaxation, in the large cell: 7 s on one H100.", "PBE0 relaxation, in the main cell, 2 runs: 7 s each on one H100.", "PBE0 band edges, in the primitive cell (14 atoms): 19 s on 32 vCPUs (AMD EPYC)."]}